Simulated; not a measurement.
{"formula": "MoPt3Si4", "space_group": "Pnma", "property": "relaxed structure and formation energy", "method": {"name": "r²SCAN", "program": "our DFT code", "known_error": "On alloys and other crystals with few anions or none in our tests, it missed measured formation enthalpies by 0.05 eV per atom and volumes by 1.5% on average. Its competing phases and elements may have used one too. Put on one zero, their energies agreed within 0.13 meV per atom in nine of ten, but about one magnetic run in fifty ended in another state."}, "notes": ["A learned potential took the relaxation's first steps, and DFT finished it. No distortion of lower symmetry was looked for, except any that an order of spins or orbitals brings, so the crystal may be unstable against one.", "The values with spin–orbit coupling rest on a further run, with no atom moved. All the others leave it out. In our tests on six compounds, our DFT code and VASP differed by 0.01 eV per atom on average in the coupling's effect on the formation energy.", "The hull is built from a list of measured and predicted phases of these elements, in the same method. Most of those were relaxed by a learned potential and then loosely by DFT, which in a few left the potential's cell as it was.", "In our tests the cohesive energies of 22 transition metals missed by 0.4 eV per atom on average, and a compound carries its elements' errors in proportion.", "The states at the Fermi level are averaged over about 0.1 eV.", "A label such as Pt1 counts that element's sites, in the structure's order.", "The formation energy is relative to bcc Mo, fcc Pt and diamond Si.", "Our list of phases has no other structure of this formula, so none was compared."], "structure": {"cell": {"a": 5.531, "b": 3.499, "c": 24.442}, "sites": [["Mo", "4c", 0.0042, 0.25, 0.2102], ["Pt", "4c", 0.496, 0.25, 0.5484], ["Pt", "4c", 0.5025, 0.25, 0.1694], ["Pt", "4c", 0.496, 0.25, 0.9258], ["Si", "4c", 0.1597, 0.25, 0.1097], ["Si", "4c", 0.1802, 0.25, 0.8542], ["Si", "4c", 0.1793, 0.25, 0.4806], ["Si", "4c", 0.168, 0.25, 0.7256]], "relaxed_in": "r²SCAN", "before_relaxation": {"source": "a measured one from the Crystallography Open Database", "space_group": "Pnma", "cell": {"a": 5.512, "b": 3.495, "c": 24.309}, "sites": [["Mo", "4c", 0.004, 0.25, 0.2109], ["Pt", "4c", 0.4956, 0.25, 0.5477], ["Pt", "4c", 0.4966, 0.25, 0.1694], ["Pt", "4c", 0.497, 0.25, 0.9254], ["Si", "4c", 0.144, 0.25, 0.1102], ["Si", "4c", 0.169, 0.25, 0.8549], ["Si", "4c", 0.177, 0.25, 0.4779], ["Si", "4c", 0.181, 0.25, 0.725]]}}, "values": {"formation_energy_eV_per_atom": -0.659, "energy_above_hull_meV_per_atom": 0, "cohesive_energy_eV_per_atom": 5.83, "band_gap_eV": 0.0, "states_at_fermi_level_per_eV_per_atom": 0.2, "unenhanced_sommerfeld_coefficient_mJ_per_K2_per_mol_of_atoms": 0.46, "density_g_per_cm3": 11.14, "volume_Å3_per_atom": 14.78, "magnetic_order": "none", "formation_energy_with_spin_orbit_eV_per_atom": -0.64, "band_gap_with_spin_orbit_eV": 0.0, "states_at_fermi_level_with_spin_orbit_per_eV_per_atom": 0.2, "dimensions_of_bonding": 3, "is_polar": false, "nearest_neighbours_Å": {"Pt–Si": 2.39, "Mo–Si": 2.54}, "neighbours": {"Mo": "7 Si at 2.54 to 2.60 Å and 3 Pt (1 at 2.93, 1 at 2.94 and 1 at 2.95 Å)", "Pt1 and Pt3": "6 Si at 2.41 to 2.73 Å and 4 Pt at 2.84 to 2.94 Å", "Pt2": "5 Si (1 at 2.39, 2 at 2.42 and 2 at 2.54 Å), 2 Pt at 2.91 Å and 3 Mo (1 at 2.93, 1 at 2.94 and 1 at 2.95 Å)", "Si1": "5 Pt (1 at 2.39, 2 at 2.46 and 2 at 2.73 Å), 1 Mo at 2.60 Å and 2 Si at 2.72 Å", "Si2": "4 Pt (1 at 2.47, 2 at 2.54 and 1 at 2.59 Å), 2 Mo at 2.57 Å and 2 Si at 2.72 Å", "Si3": "6 Pt (3 at 2.41, 1 at 2.50 and 2 at 2.61 Å) and 2 Si at 2.81 Å", "Si4": "2 Pt at 2.42 Å and 4 Mo (2 at 2.54 and 2 at 2.55 Å)"}, "shortest_distances_of_other_pairs_Å": {"Mo–Mo": 3.38}, "lowest_mixture_of_other_formulas": [{"formula": "MoPt2Si3", "space_group": "Pmc2_1", "share_of_atoms": 0.75, "formation_energy_eV_per_atom": -0.646, "structure_is_from": "the Materials Project"}, {"formula": "PtSi", "space_group": "Pnma", "share_of_atoms": 0.25, "formation_energy_eV_per_atom": -0.69, "structure_is_from": "the Materials Project"}], "energy_above_that_mixture_meV_per_atom": -2}, "measured": ["Measured at 293 K: a = 5.512 Å, b = 3.495 Å and c = 24.309 Å (Joubert et al., Journal of Solid State Chemistry, 2009; COD 1563777). The relaxed volume is 1.0% larger. In the measured cell, the relaxed fractional coordinates put every atom within 0.09 Å of its measured place. One Si atom's 2 nearest Si in the measured crystal lie at a mean of 2.60 Å, and in the relaxed one the same atoms lie at a mean of 2.72 Å. Either the calculation or the measurement may be at fault, since published coordinates are often much less sure than the cell.", "Measured: volume 14.63 Å³/atom (293 K, diffraction).", "Measured: volume 14.63 Å³/atom (297 K, diffraction)."], "notes_on_the_results": {"notes": ["The relaxed crystal is itself among the listed phases, one from the Materials Project, and the Materials Project or the COD lists a sample in its space group.", "No lower state came from starting with parallel or opposed spins."]}, "run_times": {"relaxation_and_ground_state": ["The learned potential PET-MAD, first guess at the structure, which DFT may not use (32 atoms): 11 s on 4 vCPUs (AMD EPYC).", "Our DFT code, r²SCAN single point (32 atoms, 24 k-points, spin-polarised): 78 s on 4 vCPUs (AMD EPYC).", "Our DFT code, r²SCAN single point, 13 runs: from 11 s (32 atoms, 70 k-points, light settings) to 1.8 min (64 atoms, 48 k-points, spin-polarised, light settings) on 16 vCPUs (AMD EPYC), summing to 8.2 min.", "Our DFT code, r²SCAN relaxation (32 atoms, 80 k-points, 5 steps): 31 s on 16 vCPUs (AMD EPYC).", "Our DFT code, r²SCAN single point with band energies (32 atoms, 96 k-points, bands at 114 k-points): 44 s on 16 vCPUs (AMD EPYC).", "Our DFT code, r²SCAN single point with density of states (32 atoms, 42 k-points, 336-point k-mesh for the density of states): 23 s on 16 vCPUs (AMD EPYC).", "Our DFT code, r²SCAN+SOC single point with density of states (32 atoms, 42 k-points, 336-point k-mesh for the density of states): 1.9 min on 16 vCPUs (AMD EPYC).", "Together these used 3.2 vCPU-hours."]}}